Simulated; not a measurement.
{"formula": "KTl2In3Br6", "space_group": "C2/m", "property": "orbital make-up of the electronic states", "method": {"name": "r²SCAN+rVV10, with Löwdin's projections of the states", "program": "our DFT code", "known_error": "In our tests on 61 crystals, our DFT code and VASP agreed within 0.05 eV on a centre and 1 point on a share nine times in ten, but another choice of orbitals often changes a share by 10 to 60% of itself, and typically moves a centre by 0.1 eV, or by 0.3 for an early metal's d and 0.7 for a metal's p."}, "notes": ["Our DFT code projects the states on free atoms' orbitals, made orthogonal by Löwdin's method, and our own script averages over energy, so counts and shares are approximate.", "A shell's centre is the mean energy of the middle 80% of its filled states, over all its element's atoms, and its marks are the means around their 10% and 90% points. Its count includes its share of the bonds, so a formally empty shell has one too.", "Energies are from the valence-band top, and states are counted down to −17 eV. A shell may have gaps between its marks, so its centre is a mean and needn't be a level. Weight in a distant band can pull a mark far out, and the centre too.", "The shares of the highest filled and the lowest empty state are means over any states that are degenerate with them. Those within 0.3 eV can differ, since a flatter band nearby can outweigh that state.", "The rest of the states lies in shells that aren't named, such as most elements' outer s, or in no orbital, as between the atoms. Most metals' empty p shells aren't projected on, so their neighbours' counts and shares take in part of that weight.", "These states are calculated without spin–orbit coupling, which would split Br 4p, In 5p and Tl 6p.", "The remaining notes are on the crystal's structure and ground state.", "Without spin–orbit coupling, the gap in r²SCAN+rVV10 of a halide of Tl or Pb is typically about 10% too narrow.", "With spin–orbit coupling a gap in r²SCAN+rVV10 is usually too narrow, so it needn't be nearer the real one than the gap without."], "caution": "The crystal's structure or ground state is in some doubt; see the notes after the results.", "structure": {"cell": {"a": 18.843, "b": 4.879, "c": 8.779, "beta": 91.96}, "sites": [["K", "2a", 0, 0, 0], ["Tl", "4i", 0.3175, 0, 0.7456], ["In", "2c", 0, 0, 0.5], ["In", "4i", 0.3314, 0, 0.2445], ["Br", "4i", 0.1661, 0, -0.007], ["Br", "4i", 0.1675, 0, 0.5012], ["Br", "4i", 0.4962, 0, 0.2451]], "relaxed_in": "r²SCAN+rVV10", "starting_structure": "a calculated one from the Alexandria database"}, "values": {"filled_shells": {"K 3p": {"electrons_per_atom": 6.0, "centre_eV": -13.05, "lower_mark_eV": -13.2, "upper_mark_eV": -13.0}, "Tl 6s": {"electrons_per_atom": 1.9, "centre_eV": -4.39, "lower_mark_eV": -5.6, "upper_mark_eV": -1.5}, "Tl 6p": {"electrons_per_atom": 0.9, "centre_eV": null, "lower_mark_eV": null, "upper_mark_eV": -1.2}, "In 5s": {"electrons_per_atom": 1.9, "centre_eV": -2.54, "lower_mark_eV": -4.8, "upper_mark_eV": -0.2}, "In 5p": {"electrons_per_atom": 0.9, "centre_eV": null, "lower_mark_eV": null, "upper_mark_eV": -1.9}, "Br 4p": {"electrons_per_atom": 5.4, "centre_eV": -2.43, "lower_mark_eV": -4.0, "upper_mark_eV": -1.1}}, "shares_within_0.3_eV_of_the_valence_band_top_percent": {"Br 4p": 51, "In 5s": 43, "Tl 6s": 2, "Tl 6p": 1, "In 5p": 1, "the rest": 2}, "shares_within_0.3_eV_of_the_conduction_band_bottom_percent": {"In 5p": 43, "Tl 6p": 38, "Br 4p": 4, "In 5s": 2, "the rest": 13}, "shares_of_the_highest_filled_state_percent": {"Br 4p": 52, "In 5s": 37, "Tl 6s": 8, "In 5p": 1, "Tl 6p": 1, "the rest": 1}, "shares_of_the_lowest_empty_state_percent": {"In 5p": 40, "Tl 6p": 40, "Br 4p": 3, "In 5s": 2, "Tl 6s": 1, "the rest": 14}}, "ground_state": {"method": "r²SCAN+rVV10", "program": "our DFT code", "energy_above_hull_meV_per_atom": 44, "magnetic_order": "none"}, "notes_on_the_results": {"notes": ["Part of Tl 6p lies far down, among the s bands, which pull its lower mark down to −14.7 eV, and can pull its centre too, which comes out at −4.34 eV, so neither is given as a value.", "Part of In 5p lies far down, among the s bands, which pull its lower mark down to −14.7 eV, and can pull its centre too, which comes out at −4.51 eV, so neither is given as a value.", "The highest energy at which K 3p holds most of the states is −12.96 eV, and the next band begins 2.05 eV above that.", "The remaining notes are on the crystal's structure and ground state.", "The crystal's relaxation moved far from the starting structure."]}, "run_times": {"this_property": ["Our DFT code, r²SCAN+rVV10 single point with density of states (12 atoms, 108 k-points, 1,008-point k-mesh for the density of states): 59 s on 16 vCPUs (Intel Xeon)."]}}